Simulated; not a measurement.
{"formula": "TbAl2", "space_group": "Fd-3m", "property": "surface energy and work function", "of": {"face": "(1 0 0)", "termination": "half a plane of Tb, with 2 Al at 0.98 Å beneath it as cut"}, "method": {"name": "r²SCAN on a slab", "program": "our DFT code", "known_error": "In our r²SCAN tests, work functions were 0.2 eV too low on average and up to 0.7 (37 faces of 16 crystals), and five elements' mean surface energies within 21% of measurement; compounds' are untested."}, "notes": ["The surface stress is rough: in our test on one face of a metal, it went from 0.8 to 1.9 N/m with the mesh and the thickness.", "The cut leaves half of one plane on each side, and a face that ends in a whole plane can have very different values.", "The cut breaks 32.4 Tb–Al (3.26 Å), 13.0 Al–Al (2.78 Å) and 6.5 Tb–Tb (3.40 Å) bonds per nm², for the two new faces together.", "The slab is bare and stoichiometric. A learned potential (PET-OMat) chose its cut and starting positions, from which r²SCAN relaxed it. A reconstruction may have been missed, and no other thickness was tried.", "The remaining notes are on the crystal's structure and ground state.", "Tb is calculated as trivalent, with its 4f electrons held in the core, so their moment and levels are left out. Its PAW file is pslibrary's, regenerated with an added f projector that was set by agreement with VASP."], "structure": {"origin_choice": 2, "cell": {"a": 7.854}, "sites": [["Tb", "8a", 0.125, 0.125, 0.125], ["Al", "16d", 0.5, 0.5, 0.5]], "relaxed_in": "r²SCAN", "starting_structure": "a calculated one from the Materials Project", "slab": {"atoms": 48, "thickness_A": 15.7, "surface_cell": {"a": 7.85, "b": 7.85, "gamma": 90.0}}}, "values": {"surface_energy_J_per_m2": 1.5, "work_function_eV": 3.26, "tensile_surface_stress_averaged_over_directions_N_per_m": 1.1, "outer_atoms_move_out_from_slab_middle_A": {"Tb": -0.07}}, "ground_state": {"method": "r²SCAN", "program": "our DFT code", "energy_above_hull_meV_per_atom": 0, "magnetic_order_without_4f_moments": "none"}, "notes_on_the_results": {"notes": ["Another cut of this face gives 1.58 J/m², as the mean of its two sides.", "Another cut of this face gives 1.52 J/m².", "The remaining notes are on the crystal's structure and ground state.", "An estimate puts this formula's other structure higher. It rests on a stored DFT result in VASP's r²SCAN+rVV10, shifted by a fit to the scale of our DFT code's r²SCAN. Only the shift depends on a structure that a learned potential relaxed."]}, "run_times": {"this_property": ["The learned potential PET-OMat, first guess at the structure, which DFT may not use (6 atoms): 6 s on 4 vCPUs (AMD EPYC).", "The learned potential PET-OMat, screening and relaxations of candidate slabs, 3 runs (at most 112 atoms): from 30 s (1 face) to 2.0 min (7 faces) on 16 vCPUs (AMD EPYC), summing to 3.1 min.", "Our DFT code, r²SCAN relaxation in a fixed cell, 7 runs (cell with vacuum): from 12 s (18 atoms, 49 k-points, 4 steps) to 87 s (30 atoms, 35 k-points, 5 steps) on 16 vCPUs (Intel Xeon), summing to 6.6 min.", "Our DFT code, r²SCAN single point, 10 runs: from 10 s (18 atoms, 100 k-points, cell with vacuum) to 92 s (36 atoms, 60 k-points, cell with vacuum) on 16 vCPUs (Intel Xeon), summing to 8.3 min.", "Our DFT code, r²SCAN single point, 3 runs (6 atoms): from 47 s (1,500 k-points) to 87 s (1,680 k-points) on 4 vCPUs (Intel Xeon), summing to 3.1 min.", "Together these used 5.0 vCPU-hours.", "These runs were for 7 cuts of its faces together."]}}